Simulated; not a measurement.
{"formula": "C4H6EuN3O7", "space_group": "P3_221", "property": "relaxed structure and formation energy", "method": {"name": "r²SCAN+rVV10", "program": "dft", "known_error": "On molecular and organic crystals with hydrogen in our tests, none with a Hubbard U, it put 14 formation energies 0.1 eV per atom below their measured enthalpies, and made volumes 5% too small, on average."}, "notes": ["The hull is built from a list of measured and predicted phases of these elements, in the same method. Most of those were relaxed by a learned potential and then loosely by DFT, which in a few left the potential's cell as it was.", "The formation energy leaves out zero-point energy, which matters with so much hydrogen.", "An organic compound can lie far above the hull and still keep, since its bonds change only over high barriers.", "The groups are judged by their atoms' distances, and leave out bonds to metals.", "A label such as C1 counts that element's sites, in the structure's order.", "Our list of phases has no other structure of this formula, so none was compared.", "r²SCAN puts Eu's filled 4f levels too high, which narrows the gap of a compound of divalent Eu or closes it, and its volume can be 5% too small. It also binds trivalent Eu too weakly, by about 0.6 eV for each Eu atom beyond its usual error, in our test against measurement.", "Beside the open 4f shell of trivalent Ce, Eu or Yb, the gap in r²SCAN+rVV10 usually opens at the 4f levels, and was 4 to 8 times too narrow in our tests on five oxides.", "r²SCAN+rVV10 can choose the wrong magnetic order, or give one to a crystal that really has none."], "caution": "Some of these results are doubtful; see the notes after them.", "structure": {"cell": {"a": 8.711, "c": 9.732}, "sites": [["Eu", "3a", 0.2253, 0, "2/3"], ["C", "6c", 0.0412, 0.7121, 0.3972], ["C", "6c", 0.098, 0.6219, 0.4952], ["O", "3b", 0.7553, 0, "1/6"], ["O", "6c", 0.0621, 0.465, 0.4768], ["O", "6c", 0.1823, 0.7122, 0.5992], ["O", "6c", 0.3387, 0.5209, 0.6656], ["N", "3a", 0.9263, 0, "2/3"], ["N", "6c", 0.0647, 0.8716, 0.433], ["H", "6c", 0.073, 0.721, 0.8909], ["H", "6c", 0.2893, 0.5986, 0.6489], ["H", "6c", 0.1322, 0.5368, 0.0181]], "relaxed_in": "r²SCAN+rVV10", "before_relaxation": {"source": "a measured one from the Crystallography Open Database", "space_group": "P3_221", "cell": {"a": 8.674, "c": 9.796}, "sites": [["Eu", "3a", 0.2246, 0, "2/3"], ["C", "6c", 0.0409, 0.7128, 0.397], ["C", "6c", 0.0969, 0.6189, 0.4964], ["O", "3b", 0.7557, 0, "1/6"], ["O", "6c", 0.0661, 0.4657, 0.475], ["O", "6c", 0.1734, 0.7091, 0.6019], ["O", "6c", 0.1886, 0.4869, 0.7572], ["N", "3a", 0.9283, 0, "2/3"], ["N", "6c", 0.0645, 0.8722, 0.4328], ["H", "6c", 0.0719, 0.7175, 0.8466], ["H", "6c", 0.1452, 0.5291, 0.7003], ["H", "6c", 0.2527, 0.6989, 0.0898]]}}, "values": {"formation_energy_eV_per_atom": -1.031, "energy_above_hull_meV_per_atom": 148, "cohesive_energy_eV_per_atom": 4.92, "band_gap_eV": 0.52, "gap_is_direct": false, "least_direct_gap_eV": 0.58, "density_g_per_cm3": 2.8, "volume_Å3_per_atom": 10.15, "magnetic_order": "ferrimagnetic", "kind_of_order_is_decided_in_this_method": false, "net_moment_μB_per_formula_unit": 2.0, "covalent_groups_of_non_metals_per_formula_unit": {"C4N3O4": 1, "H2O": 3}, "dimensions_of_bonding": 3, "is_polar": false, "nearest_neighbours_Å": {"O–H": 0.96, "C–O": 1.25, "N–N": 1.32, "C–N": 1.35, "Eu–O": 2.34}, "neighbours": {"Eu": "6 O (2 at 2.34, 2 at 2.43 and 2 at 2.62 Å) and 3 N (1 at 2.60 and 2 at 2.61 Å)", "C1": "1 N at 1.35 Å and 2 C at 1.39 and 1.47 Å", "C2": "2 O at 1.25 and 1.27 Å (123° apart) and 1 C at 1.47 Å", "O1": "2 H at 1.00 Å (104° apart) and 2 Eu at 2.62 Å (Eu–O–Eu 128°)", "O2 and O3": "1 C at 1.25 to 1.27 Å and 1 Eu at 2.34 to 2.43 Å", "O4": "2 H at 0.96 and 0.98 Å (108° apart)", "N1": "2 N at 1.32 Å (110° apart) and 1 Eu at 2.60 Å", "N2": "1 N at 1.32 Å, 1 C at 1.35 Å (N–N–C 108°) and 1 Eu at 2.61 Å", "H1 and H2": "1 O at 0.98 to 1.00 Å, facing 1 O at 1.67 to 1.73 Å (O–H···O 171 to 175°)", "H3": "1 O at 0.96 Å, facing 1 O at 2.25 Å (O–H···O 122°)"}, "lowest_mixture_of_other_formulas": [{"formula": "NH4HCO3", "space_group": "Pccn", "share_of_atoms": 0.571, "formation_energy_eV_per_atom": -0.965, "structure_is_from": "the Materials Project"}, {"formula": "EuCO3", "space_group": "Pnma", "share_of_atoms": 0.175, "formation_energy_eV_per_atom": -2.442, "structure_is_from": "the Materials Project"}, {"formula": "Eu2(CO3)3", "space_group": "C2", "share_of_atoms": 0.089, "formation_energy_eV_per_atom": -2.217, "structure_is_by_analogy": true}, {"formula": "N2", "space_group": "P4_2/mnm", "share_of_atoms": 0.086, "formation_energy_eV_per_atom": -0.047, "structure_is_from": "the Materials Project"}, {"formula": "C", "share_of_atoms": 0.079}], "energy_above_that_mixture_meV_per_atom": 148}, "measured": ["The calculation began from the structure of COD 7211998 (doi:10.1039/b917779e).", "Measured: volume 10.13 Å³/atom (293 K, diffraction)."], "notes_on_the_results": {"notes": ["DFT reaches this structure both by itself and after a learned potential has taken the relaxation's first steps. No distortion of lower symmetry was looked for, except any that an order of spins or orbitals brings, so the crystal may be unstable against one.", "The crystal's relaxation moved far from the starting structure.", "Through its 6 O and 3 N, Eu shares corners with 2 Eu. That count leaves out C.", "The formation energy is relative to distorted bcc Eu (antiferromagnetic in r²SCAN+rVV10), graphite, O₂ molecules, N₂ molecules and H₂ molecules.", "Its Eu has a moment of about 6 μB, which marks it as trivalent, or nearly so. The real trivalent ion has no moment in its ground state, since its orbital moment, which is left out here, cancels its spin. r²SCAN+rVV10 also puts its one empty majority-spin 4f level at or just above the Fermi level, which closes any real gap or makes it far too narrow.", "The magnetic order is undecided, since the lowest states are too close to rank with confidence.", "Relaxing the crystal in its magnetic order failed or led to another order, so its structure is not its own minimum.", "The band gap is indirect, from M to Γ. Both edges of the gap belong to the majority spin. The least direct gap within one spin lies at L."]}, "run_times": {"relaxation_and_ground_state": ["The learned potential PET-OMat, first guess at the structure, which DFT may not use (63 atoms): 29 s on 4 vCPUs (AMD EPYC).", "r²SCAN+rVV10 single point, 10 runs (spin-polarised): from 56 s (63 atoms, 36 k-points, light settings) to 16 min (126 atoms, 18 k-points, light settings) on 16 vCPUs (AMD EPYC), summing to 52 min.", "r²SCAN+rVV10 single point (63 atoms, 100 k-points, spin-polarised): 10 min on 32 vCPUs (AMD EPYC).", "r²SCAN+rVV10 relaxation, 3 runs (63 atoms, spin-polarised): from 5.7 min (100 k-points, 2 steps) to 26 min (72 k-points, 18 steps) on 16 vCPUs (AMD EPYC), summing to 45 min.", "r²SCAN+rVV10 relaxation, 3 runs (spin-polarised): from 27 min (63 atoms, 60 k-points, 8 steps) to 2.4 h (126 atoms, 18 k-points, 13 steps) on 32 vCPUs (AMD EPYC), summing to 3.4 h.", "r²SCAN+rVV10 relaxation, with its SCF unconverged, 3 runs (spin-polarised): from 7.2 min (63 atoms, 36 k-points) to 20 min (126 atoms, 18 k-points) on 16 vCPUs (AMD EPYC), summing to 37 min.", "r²SCAN+rVV10 single point with band energies, with its SCF unconverged, 2 runs (63 atoms, 100 k-points, spin-polarised): 10 min (bands at 33 k-points) and 19 min (bands at 77 k-points) on 16 vCPUs (AMD EPYC).", "r²SCAN+rVV10 single point with band energies, 2 runs (63 atoms, 100 k-points, spin-polarised): 14 min (bands at 33 k-points) and 16 min (bands at 77 k-points) on 32 vCPUs (AMD EPYC).", "Together these used 174 vCPU-hours."]}}